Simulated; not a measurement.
{"formula": "Ag2HgSnS4", "space_group": "I-42m", "property": "Seebeck coefficient against doping and temperature", "of": {"carriers": "holes"}, "method": {"name": "Boltzmann equation at a constant relaxation time, on r²SCAN's bands with spin–orbit coupling and without rVV10", "program": "The DFT code and BoltzTraP2 26.3.1", "known_error": "In our tests on 18 doped crystals with gaps under 1 eV in r²SCAN, it missed 76 measured coefficients by 24 μV/K in the median, and nine in ten by under 100."}, "notes": ["BoltzTraP2 interpolated the bands from 135 k-points that symmetry leaves distinct, and misses further points near the edges by about 1 meV.", "The undoped values hang on the gap, and the coefficient above all on the assumption that electrons and holes have the same relaxation time. At 300 K they hold only for a perfect crystal, since a real one's defects can outnumber so few carriers.", "Each mass is that of one parabolic band with as many holes and the same conductivity or Seebeck coefficient. Those are of the holes alone, and count the undoped crystal's own among them.", "The values without an axis are for grains of all orientations side by side.", "While one sign of carrier conducts, the coefficient depends on how the relaxation time changes with energy, and not on its length. The second set of values has scattering in proportion to the density of states, which in doped crystals missed measurements by more, nearly always falling short, and sometimes had the wrong sign.", "Doping only moves the Fermi level in the static crystal's bands, which is crude at 10²¹ per cm³. Phonon drag and polarons are left out, and whether the crystal can be so doped or so heated isn't calculated.", "The remaining notes are on the crystal's structure and ground state.", "r²SCAN+rVV10 puts Cu's and Ag's filled d levels too high, so such a compound's gap is typically 0.6 to 1.1 eV too narrow, and can close."], "caution": "Some of these results are doubtful; see the notes after them.", "values": {"net_doping_per_cm3": [1e+18, 1e+19, 1e+20, 1e+21], "seebeck_coefficient_microvolt_per_K": {"300 K": [532, 344, 176, 73], "600 K": [-92, 399, 283, 133], "900 K": [-112, 38, 328, 173]}, "seebeck_coefficient_with_scattering_by_density_of_states_microvolt_per_K": {"300 K": [274, 199, 93, 17], "600 K": [-244, -280, 126, 50], "900 K": [-141, -185, -172, 70]}, "seebeck_coefficient_by_axis_microvolt_per_K": {"a": {"300 K": [528, 341, 177, 75], "600 K": [-102, 396, 285, 138], "900 K": [-113, 33, 331, 177]}, "c": {"300 K": [539, 348, 175, 70], "600 K": [-69, 405, 280, 124], "900 K": [-108, 50, 322, 163]}}, "conductivity_over_relaxation_time_1e18_per_ohm_m_s": {"300 K": [0.032, 0.31, 3.0, 26], "600 K": [0.19, 0.31, 2.7, 24], "900 K": [1.0, 0.78, 2.5, 22]}, "conductivity_over_relaxation_time_by_axis_1e18_per_ohm_m_s": {"a": {"300 K": [0.032, 0.32, 3.0, 26], "600 K": [0.2, 0.31, 2.8, 25], "900 K": [1.1, 0.82, 2.5, 23]}, "c": {"300 K": [0.031, 0.3, 3.0, 26], "600 K": [0.16, 0.3, 2.7, 23], "900 K": [0.89, 0.7, 2.4, 20]}}, "undoped_seebeck_coefficient_microvolt_per_K": {"300 K": -381, "600 K": -182, "900 K": -122}, "undoped_seebeck_coefficient_with_scattering_by_density_of_states_microvolt_per_K": {"300 K": -450, "600 K": -209, "900 K": -135}, "undoped_seebeck_coefficient_by_axis_microvolt_per_K": {"a": {"300 K": -389, "600 K": -186, "900 K": -123}, "c": {"300 K": -360, "600 K": -173, "900 K": -119}}, "undoped_conductivity_over_relaxation_time_1e18_per_ohm_m_s": {"300 K": 0.0055, "600 K": 0.25, "900 K": 1.1}, "undoped_conductivity_over_relaxation_time_by_axis_1e18_per_ohm_m_s": {"a": {"300 K": 0.006, "600 K": 0.26, "900 K": 1.1}, "c": {"300 K": 0.0046, "600 K": 0.21, "900 K": 0.94}}, "undoped_carriers_of_each_sign_per_cm3": {"300 K": 1.7e+16, "600 K": 9.6e+17, "900 K": 5.3e+18}, "fermi_level_below_the_valence_band_top_eV": {"300 K": [-0.08, -0.02, 0.06, 0.21], "600 K": [-0.22, -0.12, 0.01, 0.18], "900 K": [-0.3, -0.24, -0.07, 0.14]}, "conductivity_mass_in_electron_masses": {"300 K": [0.89, 0.9, 0.94, 1.1], "600 K": [1.0, 1.0, 1.0, 1.2], "900 K": [1.2, 1.2, 1.2, 1.3]}, "seebeck_mass_in_electron_masses": {"300 K": [1.4, 1.4, 1.7, 2.5], "600 K": [2.0, 2.0, 2.1, 2.6], "900 K": [2.3, 2.3, 2.3, 2.5]}, "highest_power_factor_over_relaxation_time_1e10_W_per_m_K2_s": {"300 K": 14, "600 K": 43, "900 K": 65}, "doping_at_that_power_factor_per_cm3": {"300 K": 1e+21, "600 K": 1e+21, "900 K": 1e+21}, "seebeck_coefficient_at_that_power_factor_microvolt_per_K": {"300 K": 73, "600 K": 133, "900 K": 173}, "with_a_coefficient_of_at_least_100_microvolt_per_K": {"highest_power_factor_over_relaxation_time_1e10_W_per_m_K2_s": {"300 K": 12}, "doping_at_that_power_factor_per_cm3": {"300 K": 4e+20}, "seebeck_coefficient_at_that_power_factor_microvolt_per_K": {"300 K": 101}}, "gap_of_these_bands_eV": 0.28}, "structure": {"cell": {"a": 5.719, "c": 11.889}, "sites": [["Ag", "4d", 0, 0.5, 0.25], ["Hg", "2a", 0, 0, 0], ["Sn", "2b", 0, 0, 0.5], ["S", "8i", 0.2385, 0.2385, 0.3772]], "relaxed_in": "r²SCAN+rVV10", "starting_structure": "a calculated one from the Alexandria database"}, "ground_state": {"method": "r²SCAN+rVV10", "program": "dft", "energy_above_hull_meV_per_atom": 21, "magnetic_order": "none"}, "notes_on_the_results": {"notes": ["The undoped crystal's own electrons and holes change the coefficient by 10 μV/K or more up to 10¹⁹ per cm³ at 600 K and up to 10²⁰ at 900 K, and the second set's often at heavier doping and lower temperature too. Those values, of which some even have their sign reversed, hang on the gap, and on giving electrons and holes the same relaxation time. r²SCAN usually makes a gap too narrow. HSE06 gives these bands a gap of 0.96 eV.", "The bands have a gap of 0.28 eV, against a gap of 0.31 eV without spin–orbit coupling.", "Within 0.3 eV of their top, the valence bands have maxima at Γ (one valley), at Γ (one valley, 0.06 eV lower), at the zone-boundary point k = (0.5, 0.5, 0) (one valley, 0.26 eV lower) and at Γ (one valley, 0.28 eV lower). Here k is in the reciprocal axes of the conventional cell. Valleys with a barrier of under 15 meV between them count as one.", "The highest power factor is sought among the dopings of 10¹⁷ to 10²¹ per cm³ that give the coefficient the carriers' own sign, and leave the Fermi level within 0.5 eV of the gap. At 300, 600 and 900 K it is still rising at one of those limits. At 300 K its coefficient is under 100 μV/K in size, so the carriers' own conduction of heat would leave a poor thermoelectric."]}, "run_times": {"this_property": ["r²SCAN single point, 2 runs (8 atoms): 8 s (75 k-points) and 12 s (200 k-points) on 4 vCPUs (AMD EPYC).", "r²SCAN single point with band energies, 2 runs (8 atoms, 147 k-points): 10 s (bands at 3 k-points) and 20 s (bands at 70 k-points) on 4 vCPUs (AMD EPYC).", "r²SCAN+SOC single point with band energies, 4 runs (8 atoms, 5×5×5 k-mesh): from 12 s (bands at 12 k-points) to 25 s (bands at 77 k-points) on 16 vCPUs (AMD EPYC), summing to 70 s.", "BoltzTraP2, band interpolation and Boltzmann transport (8 atoms, 10 bands, 135 irreducible k-points): 8 s on 4 vCPUs (AMD EPYC).", "BoltzTraP2, band interpolation and search for valleys (8 atoms, 10 bands, 135 irreducible k-points): 8 s on 4 vCPUs (AMD EPYC).", "Together these used 23 vCPU-minutes."]}}